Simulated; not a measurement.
{"material": "AlN with Ga on 16.7% of the cation sites and Gd on 16.7% of the cation sites, stress-free", "wanted": "its permittivity, stiffness and piezoelectric constants", "series": ["AlN with 8 X on cation sites and 8 Gd on cation sites, in a cell of 48 formula units, stress-free: the element X changes", "AlN with 8 Ga on cation sites and 8 X on cation sites, in a cell of 48 formula units, stress-free: the element X changes", "AlN with n Ga on cation sites and n Gd on cation sites, in a cell of 48 formula units, stress-free: the number n changes"], "method": "Plane-wave PAW DFT in our DFT code, at 0 K, in a neutral periodic cell of 48 formula units, Al32Ga8Gd8N48, with a smooth cutoff centred at 570 eV (510 in HSE06). Structures were searched with the learned potential PET-MAD, and relaxed on the forces of r²SCAN+rVV10. The cations are in one fixed quasi-random arrangement. The cell's a and c are relaxed, and it keeps its hexagonal shape. The 4f shell of Gd is held in the core. Values in r²SCAN, PBEsol, LDA and HSE06 are each relaxed again in that functional, on its own lattice. Gaps are between the last filled and the first empty level on four k-points that include Γ, after a search for lower electronic states. Optical permittivities and Born charges are by perturbation theory, on k-points that our DFT code refines. The ions' harmonic response, the stiffness and the Berry phases are by finite differences on the k-point (¼, ¼, ¼), and in HSE06 on those four points.", "definitions": "Permittivities are relative and at fixed strain, stiffnesses are at fixed field, and piezoelectric constants are the proper ones. All are those of one domain, with no part from moving walls, hopping defects or a change of phase. Axis 3 is c, from a cation to the anion that it bonds along c, and the tensors are averaged about it. d33f = e33/C33 and e31f = e31 − e33·C13/C33 are a clamped film's, kt² = e33²/(e33² + ε₀·ε33·C33), and the sound speed is the longitudinal one at open circuit. The effective polar frequency is that at which one vibration with all the Born charges' strength would give the ions' part of the permittivity. The shifts are means along axis 3, for a field or a strain along it, and linearity is tested only there. Coordinations are Hoppe's effective ones.", "known_errors": ["Mean errors of r²SCAN+rVV10 against measurements at room temperature, with marks that were set beforehand: undoped wurtzites' stiffness, 5% on 15 values (mark 10%); undoped wurtzites' piezoelectric constants, 17% on 6 values (mark 20%); undoped wurtzites' static permittivity, 8% on 5 values (mark 15%); AlScN's stiffness, 5% on 14 values (mark 10%) and 8% on 6 changes with doping (mark 50%); AlScN's piezoelectric constants e, 10% on 11 values (mark 20%) and 22% on 2 changes with doping (mark 50%); AlScN's piezoelectric constants d, 13% on 7 values (mark 30%); d33 in wurtzite alloys other than AlScN, 57% on 4 values (mark 30%), which misses; their gain in d33, 37% on 6 changes with doping (mark 50%); AlN alloys' coupling, 36% on 7 values (mark 30%) and 65% on 2 changes with doping (mark 50%), which misses; AlN alloys' sound speed, 6% on 5 values (mark 7%) and 20% on 3 changes with doping (mark 50%); AlN alloys' static permittivity, 19% on 8 values (mark 20%); wurtzites' optical permittivity, 12% on 11 values (mark 10%) and 37% on 5 changes with doping (mark 50%), which misses.", "For AlN and its alloys alone, the sizes were off by these amounts: static permittivity −35 to +15% (9 values); constants e −13 to +24% (14 values); constants d −22 to +28% (9 values); coupling −4 to +94% (7 values); stiffness −16 to +14% (19 values); optical permittivity −6 to −3% (3 values).", "Most alloys' measured values are films' or resonators', and laboratories differ by up to about half, so that error may not all be the method's. Strained films, GaN's piezoelectric constants and hosts other than AlN, GaN and ZnO weren't checked against measurements.", "Against denser k-meshes, in three alloys, the semilocal permittivities, stiffnesses and e33 moved by 0.2% at most, and the shears' e by under 2%.", "In 8 polar cells VASP, along our DFT code's patterns of shifts, differed on average by 12.6% in the ions' part of ε33, 1.2% in e33 and 0.3% in C33.", "In 12 nitride alloys, the standard deviation between two or three quasi-random arrangements was 0 to 8% in e33, 1 to 12% in d33f and 0 to 5% in ε33."], "phases": {"wurtzite": {"static_permittivity_33": {"r²SCAN+rVV10": 11.58, "r²SCAN": 11.63, "PBEsol": 12.32, "LDA": 12.03, "HSE06": 11.47}, "static_permittivity_11": {"r²SCAN+rVV10": 9.78, "r²SCAN": 9.8, "PBEsol": 10.32, "LDA": 10.12, "HSE06": 9.58}, "optical_permittivity_33": {"r²SCAN+rVV10": 5.15, "r²SCAN": 5.13, "PBEsol": 5.62, "LDA": 5.53, "HSE06": 4.94}, "optical_permittivity_11": {"r²SCAN+rVV10": 5.07, "r²SCAN": 5.04, "PBEsol": 5.52, "LDA": 5.44, "HSE06": 4.85}, "e33_C_per_m2": {"r²SCAN+rVV10": 1.49, "r²SCAN": 1.44, "PBEsol": 1.58, "LDA": 1.64, "HSE06": 1.51}, "e31_C_per_m2": {"r²SCAN+rVV10": -0.6, "r²SCAN": -0.57, "PBEsol": -0.62, "LDA": -0.65, "HSE06": -0.59}, "e15_C_per_m2": {"r²SCAN+rVV10": -0.4, "r²SCAN": -0.38, "PBEsol": -0.4, "LDA": -0.43, "HSE06": -0.38}, "d33_pm_per_V": {"r²SCAN+rVV10": 7.3, "r²SCAN": 7.1, "PBEsol": 8.7, "LDA": 8.6, "HSE06": 7.5}, "d31_pm_per_V": {"r²SCAN+rVV10": -3.3, "r²SCAN": -3.1, "PBEsol": -3.8, "LDA": -3.8, "HSE06": -3.3}, "d15_pm_per_V": {"r²SCAN+rVV10": -4.6, "r²SCAN": -4.3, "PBEsol": -5.0, "LDA": -5.1, "HSE06": -4.3}, "d33f_pm_per_V": {"r²SCAN+rVV10": 4.92, "r²SCAN": 4.78, "PBEsol": 5.66, "LDA": 5.58, "HSE06": 5.03}, "e31f_C_per_m2": {"r²SCAN+rVV10": -1.15, "r²SCAN": -1.1, "PBEsol": -1.24, "LDA": -1.3, "HSE06": -1.16}, "thickness_coupling_kt2_percent": {"r²SCAN+rVV10": 6.7, "r²SCAN": 6.3, "PBEsol": 7.6, "LDA": 7.9, "HSE06": 6.9}, "C33_GPa": {"r²SCAN+rVV10": 303, "r²SCAN": 301, "PBEsol": 279, "LDA": 294, "HSE06": 300}, "C11_GPa": {"r²SCAN+rVV10": 302, "r²SCAN": 301, "PBEsol": 284, "LDA": 298, "HSE06": 302}, "C12_GPa": {"r²SCAN+rVV10": 136, "r²SCAN": 132, "PBEsol": 131, "LDA": 139, "HSE06": 134}, "C13_GPa": {"r²SCAN+rVV10": 113, "r²SCAN": 110, "PBEsol": 111, "LDA": 118, "HSE06": 113}, "C44_GPa": {"r²SCAN+rVV10": 87, "r²SCAN": 87, "PBEsol": 80, "LDA": 83, "HSE06": 88}, "sound_speed_along_c_km_per_s": {"r²SCAN+rVV10": 8.08, "r²SCAN": 8.07, "PBEsol": 7.82, "LDA": 7.93, "HSE06": 8.06}, "gap_eV": {"r²SCAN+rVV10": 3.2, "r²SCAN": 3.22, "PBEsol": 2.64, "LDA": 2.82, "HSE06": 3.97}, "lattice_constants_A": {"r²SCAN+rVV10": [3.239, 5.14], "r²SCAN": [3.245, 5.15], "PBEsol": [3.245, 5.14], "LDA": [3.218, 5.098], "HSE06": [3.244, 5.138]}, "what_explains_them_in_r²SCAN+rVV10": {"c_over_a": 1.587, "mean_u": 0.3844, "least_and_most_buckling_of_a_column_A": [0.19, 0.73], "volume_per_cation_site_A3": 23.36, "density_g_per_cm3": 4.964, "by_element": {"Al": {"coordination": 4.0, "bond_A": 1.909, "bader_charge_e": 2.49, "born_charge_11_33_e": [2.61, 2.72], "shift_against_N_pm_per_MV_per_cm": 0.25, "shift_against_N_pm_per_percent_of_strain": 0.78}, "Ga": {"coordination": 4.0, "bond_A": 1.965, "bader_charge_e": 1.62, "born_charge_11_33_e": [2.62, 2.76], "shift_against_N_pm_per_MV_per_cm": 0.28, "shift_against_N_pm_per_percent_of_strain": 0.83}, "Gd": {"coordination": 4.0, "bond_A": 2.236, "bader_charge_e": 1.87, "born_charge_11_33_e": [3.23, 3.37], "shift_against_N_pm_per_MV_per_cm": 0.41, "shift_against_N_pm_per_percent_of_strain": 2.32}, "N": {"coordination": 3.6, "bond_A": 1.934, "bader_charge_e": -2.24, "born_charge_11_33_e": [-2.71, -2.83]}}, "largest_shear_stress_that_the_held_shape_leaves_GPa": 0.5, "effective_polar_frequency_11_33_per_cm": [569, 509], "ions'_part_of_the_permittivity_33": {"linear": 6.43, "between fields of ±1 MV/cm": 6.41}, "with_the_ions_clamped": {"e33_C_per_m2": -0.6, "C33_GPa": 407}, "ions'_part_of_e33_C_per_m2": {"linear": 2.09, "between strains of ±0.5%": 2.09}}}}, "changes": {"from": "AlN, stress-free", "the wurtzite phase's static permittivity along c": {"r²SCAN+rVV10": 2.43, "r²SCAN": 2.46, "PBEsol": 2.53, "LDA": 2.5, "HSE06": 2.32, "methods_agree_on_the_sign": "yes"}, "the wurtzite phase's e33, in C/m²": {"r²SCAN+rVV10": -0.02, "r²SCAN": -0.02, "PBEsol": -0.01, "LDA": 0.0, "HSE06": -0.02, "methods_agree_on_the_sign": "too close to tell"}, "the wurtzite phase's d33 with its plane clamped, in pm/V": {"r²SCAN+rVV10": 1.0, "r²SCAN": 0.97, "PBEsol": 1.18, "LDA": 1.15, "HSE06": 1.01, "methods_agree_on_the_sign": "yes"}, "the wurtzite phase's thickness coupling kt², in %": {"r²SCAN+rVV10": -0.1, "r²SCAN": -0.1, "PBEsol": 0.0, "LDA": 0.0, "HSE06": -0.2, "methods_agree_on_the_sign": "too close to tell"}, "the wurtzite phase's C33, in GPa": {"r²SCAN+rVV10": -81, "r²SCAN": -83, "PBEsol": -75, "LDA": -77, "HSE06": -81, "methods_agree_on_the_sign": "yes"}}, "r²SCAN+rVV10_structure_of_the_wurtzite_phase": {"cell_A": [[9.718, 0.0, 0.0], [0.0, 11.221, 0.0], [0.0, 0.0, 10.281]], "fractional_positions": {"Al": "0.9956 0.0133 0.9984; 0.1677 0.2414 0.9983; 0.9978 0.1612 0.2480; 0.9944 0.0107 0.5010; 0.1561 0.2455 0.4978; 0.9993 0.1671 0.7501; 0.1710 0.4088 0.7515; 0.9990 0.6740 0.2632; 0.1643 0.9371 0.2565; 0.9913 0.4936 0.5148; 0.9913 0.6691 0.7469; 0.1641 0.9282 0.7531; 0.3336 0.1683 0.2571; 0.5096 0.3984 0.2516; 0.5133 0.2453 0.4965; 0.3386 0.4891 0.9972; 0.5016 0.7567 0.9913; 0.5002 0.9274 0.2508; 0.5072 0.7566 0.5128; 0.5009 0.9197 0.7484; 0.8305 0.2377 0.9925; 0.6730 0.1551 0.2574; 0.6725 0.9959 0.4995; 0.8321 0.2456 0.5089; 0.6733 0.1574 0.7437; 0.8234 0.4081 0.7443; 0.6586 0.5027 0.9886; 0.8428 0.9204 0.2493; 0.6724 0.5009 0.5143; 0.8284 0.7501 0.5091; 0.6673 0.6706 0.7502; 0.8345 0.9190 0.7486", "Ga": "0.1667 0.4062 0.2485; 0.3334 0.0031 0.0015; 0.3392 0.0122 0.5005; 0.3305 0.1657 0.7451; 0.5014 0.4192 0.7487; 0.3336 0.6671 0.7645; 0.6699 0.9934 0.0011; 0.8255 0.7579 0.9960", "Gd": "0.9959 0.4882 0.9809; 0.1458 0.7631 0.0014; 0.1646 0.7646 0.4954; 0.5095 0.2504 0.9963; 0.3337 0.6621 0.2283; 0.3383 0.4880 0.4927; 0.8397 0.4112 0.2580; 0.6667 0.6726 0.2491", "N": "0.0003 0.0044 0.1858; 0.1627 0.2388 0.1882; 0.9905 0.1694 0.4371; 0.1353 0.4036 0.4383; 0.9976 0.0036 0.6882; 0.1607 0.2489 0.6840; 0.9998 0.1737 0.9366; 0.1931 0.3965 0.9327; 0.0273 0.5219 0.1937; 0.1483 0.7735 0.2354; 0.9732 0.6519 0.4466; 0.1633 0.9569 0.4372; 0.0006 0.4962 0.7055; 0.1616 0.7569 0.7242; 0.9699 0.6701 0.9220; 0.1586 0.9471 0.9334; 0.3339 0.0070 0.1966; 0.5077 0.2340 0.2161; 0.3349 0.1819 0.4441; 0.5374 0.4033 0.4345; 0.3345 0.9967 0.6901; 0.5075 0.2464 0.6892; 0.3191 0.1605 0.9334; 0.4999 0.4365 0.9300; 0.3437 0.4607 0.1869; 0.5010 0.7814 0.1696; 0.3597 0.6771 0.4428; 0.5070 0.9192 0.4404; 0.3267 0.5008 0.7060; 0.5011 0.7545 0.6998; 0.3431 0.6582 0.9615; 0.4981 0.9179 0.9329; 0.6720 0.9960 0.1966; 0.8324 0.2259 0.1798; 0.6754 0.1586 0.4456; 0.8301 0.4118 0.4772; 0.6680 0.9949 0.6856; 0.8342 0.2434 0.6918; 0.6881 0.1471 0.9244; 0.7988 0.3956 0.9314; 0.6489 0.4872 0.1708; 0.8569 0.7632 0.1843; 0.6659 0.6678 0.4700; 0.8390 0.9138 0.4403; 0.6686 0.5054 0.6966; 0.8317 0.7555 0.6922; 0.6618 0.6704 0.9401; 0.8403 0.9217 0.9355"}}, "run_times": ["one phase's search with PET-MAD, and its r²SCAN+rVV10 relaxations in our DFT code, 2 runs (96 atoms): 182 to 243 s each on 8 vCPUs (AMD EPYC).", "r²SCAN+rVV10 relaxations and responses to fields and strains, for 1 phase, in our DFT code (96 atoms): 933 s on 16 vCPUs (AMD EPYC).", "the phases relaxed again in r²SCAN, in our DFT code, with steps from PET-MAD (96 atoms): 97 s on 8 vCPUs (Intel Xeon).", "r²SCAN relaxations and responses to fields and strains, for 1 phase, in our DFT code (96 atoms): 497 s on 16 vCPUs (AMD EPYC).", "the phases relaxed again in PBEsol, in our DFT code, with steps from PET-MAD (96 atoms): 42 s on 8 vCPUs (AMD EPYC).", "PBEsol relaxations and responses to fields and strains, for 1 phase, in our DFT code (96 atoms): 605 s on 16 vCPUs (AMD EPYC).", "the phases relaxed again in LDA, in our DFT code, with steps from PET-MAD (96 atoms): 35 s on 8 vCPUs (AMD EPYC).", "LDA relaxations and responses to fields and strains, for 1 phase, in our DFT code (96 atoms): 703 s on 16 vCPUs (AMD EPYC).", "HSE06 relaxations and responses to fields and strains, for 1 phase, in our DFT code (96 atoms): 4,613 s on 16 vCPUs (AMD EPYC)."]}